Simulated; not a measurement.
{"formula": "Y12Co6Zn", "space_group": "Im-3", "property": "plasma frequency and Fermi velocity", "method": {"name": "r²SCAN", "program": "The DFT code and BoltzTraP2 26.3.1", "known_error": "In our tests on 28 metals, its plasma frequencies missed the measured ones by 13% in the median and were mostly too high, most of all in the magnets Fe and FeSn, at 1.7 and 2.6 times the measured."}, "notes": ["BoltzTraP2 interpolated the bands from 213 irreducible k-points. The sums over the Fermi surface are at 300 K, without spin–orbit coupling. The plasma frequency is Drude's, unscreened. All electrons are taken to have one mean free path λ, which isn't calculated. Correlations that make electrons heavier are left out.", "These are the figures of the magnetic order that is given, and can change much with that order.", "The remaining notes are on the crystal's structure and ground state.", "r²SCAN puts the magnetic metals Cr, Fe and Co too low in energy beside many of their compounds, so one that has been made can seem unstable, most of all where that element is among its competing phases.", "r²SCAN can give a metal moments that are too large, or that the real one lacks, and can choose the wrong order."], "values": {"plasma_frequency_eV": 1.65, "rms_fermi_velocity_1e5_m_per_s": 1.62, "resistivity_times_mean_free_path_1e-16_ohm_m2": 32.2, "spin_polarisation_of_current_percent": 8}, "structure": {"cell": {"a": 9.694}, "sites": [["Y", "24g", 0, 0.1906, 0.3006], ["Co", "12e", 0.1119, 0, 0.5], ["Zn", "2a", 0, 0, 0]], "relaxed_in": "r²SCAN", "starting_structure": "a calculated one from the Alexandria database"}, "ground_state": {"method": "r²SCAN", "program": "dft", "energy_above_hull_meV_per_atom": 40, "magnetic_order": "ferrimagnetic"}, "notes_on_the_results": {"notes": ["The mean plasma frequency is 1.21 eV for the majority spin and 1.12 eV for the minority spin, which add in squares. In these sums the two spins have 0.37 and 0.58 states per eV and atom, with root-mean-square velocities of 1.90 and 1.40 × 10⁵ m/s. With one relaxation time, the current's spin polarisation is 8%, in favour of the majority spin."]}, "run_times": {"this_property": ["r²SCAN single point with band energies, 7 runs (19 atoms, 6×6×6 k-mesh, spin-polarised): from 26 s (bands at 18 k-points) to 2.4 min (bands at 320 k-points) on 16 vCPUs (AMD EPYC), summing to 9.1 min.", "BoltzTraP2, band interpolation and Boltzmann transport, 4 runs (19 atoms): from 4 s (24 bands, 18 irreducible k-points) to 6 s (25 bands, 213 irreducible k-points) on 4 vCPUs (AMD EPYC), summing to 18 s.", "Together these used 2.4 vCPU-hours."]}}